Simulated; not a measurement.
{"formula": "CaAlO(BO3)", "space_group": "Ccc2", "property": "effective masses", "method": {"name": "r²SCAN without spin–orbit coupling or phonons, as the bare bands' conductivity masses, averaged over each edge's carriers at 300 K", "program": "The DFT code and BoltzTraP2 26.3.1"}, "notes": ["A carrier's mass is the harmonic mean over directions.", "The distance to the next band is the least at one k-point, among the states within 0.1 eV of the edge.", "A density-of-states mass gives the effective density of states at 300 K, and can lie under the conductivity mass where a band isn't parabolic.", "Values are capped at 50 mₑ. A heavier mass is only rough, and the interpolation's noise can make it far too light.", "The remaining notes are on the crystal's structure and ground state.", "The gap in r²SCAN is typically 20 to 30% too narrow, by our tests."], "caution": "Some of these results are doubtful; see the notes after them.", "values": {"electron_mass_mₑ": 0.54, "electron_masses_by_direction_mₑ": {"along b": 0.51, "along c": 0.55, "along a": 0.56}, "electron_density_of_states_mass_mₑ": 0.53, "effective_density_of_conduction_states_at_300_K_per_cm3": 9.8e+18, "conduction_bottom_at": "Γ", "distance_to_the_next_conduction_band_eV": 1.67, "hole_mass_mₑ": 17, "hole_masses_by_direction_mₑ": {"along c": 6.4, "along a": "over 50", "along b": "over 50"}, "hole_density_of_states_mass_mₑ": 13, "effective_density_of_valence_states_at_300_K_per_cm3": 1.2e+21, "valence_top_at": "Γ", "distance_to_the_next_valence_band_eV": 0.0}, "structure": {"cell": {"a": 8.264, "b": 15.223, "c": 5.75}, "sites": [["Ca", "8d", 0.1425, 0.0931, 0], ["Al", "8d", 0.0136, 0.2942, 0.2713], ["B", "8d", 0.2368, 0.3901, 0.5343], ["O", "8d", 0.0317, 0.2334, 0.018], ["O", "8d", 0.1308, 0.058, 0.5635], ["O", "8d", 0.1508, 0.3674, 0.7316], ["O", "8d", 0.1882, 0.3613, 0.3169]], "relaxed_in": "r²SCAN", "starting_structure": "a measured one from the Crystallography Open Database"}, "ground_state": {"method": "r²SCAN", "program": "dft", "energy_above_hull_meV_per_atom": 10, "magnetic_order": "none"}, "notes_on_the_results": {"notes": ["Holes, whose edge lies at Γ: 6.43 mₑ along c, 55 along a and 140 along b, with a harmonic mean of 16.6. Their density-of-states mass, with all bands and valleys, is 13.3 mₑ. At the edge's own wavevector, the next band lies 0.13 eV lower. Among the states within 0.1 eV of the edge, that vertical distance falls to zero."], "on_the_method": {"known_error": "We have no test on bands as narrow as its holes', whose masses depend strongly on the functional, and whose real carriers often hop as small polarons, while in our tests the electrons' masses of 12 semiconductors were 8% off HSE06's."}}, "run_times": {"this_property": ["r²SCAN single point with band energies, 5 runs (28 atoms, 24 k-points): from 14 s (bands at 36 k-points) to 59 s (bands at 155 k-points) on 16 vCPUs (AMD EPYC), summing to 3.4 min.", "r²SCAN single point with band energies (28 atoms, 24 k-points, bands at 1 k-point): 12 s on 4 vCPUs (AMD EPYC).", "BoltzTraP2, band interpolation and Boltzmann transport (28 atoms, 9 bands, 238 irreducible k-points): 6 s on 4 vCPUs (AMD EPYC).", "Together these used 55 vCPU-minutes."]}}